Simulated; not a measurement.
{"formula": "MgAl2Te4", "space_group": "I-42m", "property": "second-order optical susceptibility", "method": {"name": "r²SCAN perturbation theory to third order, for the electrons at low frequency with the ions held, on the structure from r²SCAN+rVV10", "program": "The DFT code, with our own scripts for the figures over directions", "known_error": "In our tests on 17 crystals with gaps over 1.5 eV in r²SCAN, a main entry was typically 15% from the one measured with infrared light and at worst 3 times it, in NaNO₂, and small entries were far rougher."}, "notes": ["The response has local fields but no excitons, and keeps r²SCAN's own gap, which is about 2.0 eV on its k-mesh, though a mesh can miss the band edges.", "d is half of χ⁽²⁾, in Voigt's notation with x, y and z along a, b and c. Symmetry, and Kleinman's at low frequency, gives the entries that aren't listed, and all change sign in the inverted crystal.", "A powder's d is Kurtz and Perry's root mean square over orientations, which ignores phase matching. The largest d is a size, without its sign.", "Miller's ratio is the powder's d over the cube of the mean linear susceptibility.", "The values leave out spin–orbit coupling.", "The remaining notes are on the crystal's structure and ground state.", "The gap in r²SCAN+rVV10 is typically 20 to 30% too narrow, by our tests.", "With spin–orbit coupling a gap in r²SCAN+rVV10 is usually too narrow, so it needn't be nearer the real one than the gap without."], "caution": "The crystal's structure or ground state is in some doubt; see the notes after the results.", "structure": {"cell": {"a": 5.959, "c": 12.593}, "sites": [["Mg", "2a", 0, 0, 0], ["Al", "4d", 0, 0.5, 0.25], ["Te", "8i", 0.2279, 0.2279, 0.3759]], "relaxed_in": "r²SCAN+rVV10", "starting_structure": "a calculated one from the Alexandria database"}, "values": {"powder_d_pm_per_V": 16.4, "largest_d_with_pump_and_harmonic_polarised_alike_pm_per_V": 22.5, "light_polarised_for_that_d": "at θ = 55° from z and φ = 45° from x", "d_pm_per_V": {"d14": -19.5}, "refractive_indices_for_light_polarised": {"across c": 2.554, "along c": 2.478}, "miller_ratio_pm_per_V": 0.105}, "ground_state": {"method": "r²SCAN+rVV10", "program": "dft", "energy_above_hull_meV_per_atom": 17, "magnetic_order": "none"}, "notes_on_the_results": {"notes": ["The remaining notes are on the crystal's structure and ground state.", "The crystal lies 17 meV per atom above another structure of this formula, one built by analogy with a form of ZnAl₂Te₄, in space group I-4."]}, "run_times": {"this_property": ["r²SCAN DFPT Raman tensors and χ⁽²⁾ with their ground state (7 atoms, 4×4×4 k-mesh, 6×6×6 k-mesh for the density and further k-points of its own for the field's response): 5.3 min on 16 vCPUs (AMD EPYC)."]}}